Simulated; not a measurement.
{"formula": "BiSc8S4", "space_group": "I4/m", "property": "plasma frequency and Fermi velocity", "method": {"name": "r²SCAN", "program": "The DFT code and BoltzTraP2 26.3.1", "known_error": "In our tests on 28 metals, its plasma frequencies missed the measured ones by 13% in the median and were mostly too high, most of all in the magnets Fe and FeSn, at 1.7 and 2.6 times the measured."}, "notes": ["BoltzTraP2 interpolated the bands from 1594 irreducible k-points. The sums over the Fermi surface are at 300 K, without spin–orbit coupling. The plasma frequency is Drude's, unscreened. All electrons are taken to have one mean free path λ, which isn't calculated. Correlations that make electrons heavier are left out."], "values": {"plasma_frequency_eV": 1.48, "rms_fermi_velocity_1e5_m_per_s": 1.94, "resistivity_times_mean_free_path_1e-16_ohm_m2": 50.4, "lowest_plasma_frequency_eV": 1.47, "highest_plasma_frequency_eV": 1.48, "resistivity_times_mean_free_path_along_best_axis_1e-16_ohm_m2": 42.3, "resistivity_times_mean_free_path_along_worst_axis_1e-16_ohm_m2": 55.8}, "structure": {"cell": {"a": 12.081, "c": 3.717}, "sites": [["Bi", "2a", 0, 0, 0], ["Sc", "8h", 0.0493, 0.3497, 0], ["Sc", "8h", 0.3337, 0.3694, 0], ["S", "8h", 0.1535, 0.6907, 0]], "relaxed_in": "r²SCAN", "starting_structure": "a calculated one from the Alexandria database"}, "ground_state": {"method": "r²SCAN", "program": "dft", "energy_above_hull_meV_per_atom": 117, "magnetic_order": "none"}, "notes_on_the_results": {"notes": ["The plasma frequency is 1.47 eV in the ab plane and 1.48 along c, with a root mean square of 1.48. On their own k-mesh, these sums have 0.46 states per eV and atom at the Fermi level.", "The resistivity times λ is 55.8 × 10⁻¹⁶ Ω m² in the ab plane and 42.3 along c, with a harmonic mean of 50.4.", "The remaining notes are on the crystal's structure and ground state.", "The crystal's relaxation began in space group C2/m with 13 atoms in the primitive cell, and ended within 0.03 Å of the higher symmetry of space group I4/m."]}, "run_times": {"this_property": ["r²SCAN single point with band energies, 7 runs (13 atoms, 192 k-points): from 12 s (bands at 96 k-points) to 62 s (bands at 1,594 k-points) on 16 vCPUs (AMD EPYC), summing to 3.4 min.", "BoltzTraP2, band interpolation and Boltzmann transport, 4 runs (13 atoms, 8 bands): from 3 s (96 irreducible k-points) to 13 s (1,594 irreducible k-points) on 4 vCPUs (AMD EPYC), summing to 24 s.", "Together these used 55 vCPU-minutes."]}}